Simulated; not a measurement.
{"formula": "Ba10Al3Ge7", "space_group": "P6_3/mcm", "property": "surface energy and work function", "of": {"face": "(0 0 0 1)", "termination": "half a plane of Ba, with 3 Ba at 1.67 Å beneath it as cut"}, "method": {"name": "r²SCAN on a slab", "program": "dft", "known_error": "In our r²SCAN tests on four faces of Fe and Ni, work functions were 0.25 to 1.0 eV too low, and Fe's mean surface energy matched measurement; other magnets' are untested."}, "notes": ["The slab was started in the crystal's magnetic order, and no other was tried at the face.", "The surface stress is rough: in our test on one face of a metal, it went from 0.8 to 1.9 N/m with the mesh and the thickness.", "The cut leaves half of one plane on each side, and a face that ends in a whole plane can have very different values.", "The cut breaks 16.8 Ba–Ba (4.05 to 4.19 Å) and 14.4 Ba–Ge (3.60 to 3.85 Å) bonds per nm², for the two new faces together.", "The slab is bare and stoichiometric. A learned potential (PET-OMat) chose its cut and starting positions, from which r²SCAN relaxed it. A reconstruction may have been missed, and no other thickness was tried."], "caution": "The crystal's structure or ground state is in some doubt; see the notes after the results.", "structure": {"cell": {"a": 9.805, "c": 16.578}, "sites": [["Ba", "4c", "1/3", "2/3", 0.25], ["Ba", "4d", "1/3", "2/3", 0], ["Ba", "12k", 0.259, 0, 0.1005], ["Al", "6g", 0.7309, 0, 0.25], ["Ge", "2a", 0, 0, 0.25], ["Ge", "12k", 0.3924, 0, 0.6182]], "relaxed_in": "r²SCAN", "starting_structure": "a measured one from the Crystallography Open Database", "slab": {"atoms": 40, "thickness_A": 16.6, "surface_cell": {"a": 9.8, "b": 9.8, "gamma": 120.0}}}, "values": {"surface_energy_J_per_m2": 0.43, "work_function_eV": 1.83, "tensile_surface_stress_averaged_over_directions_N_per_m": 0.4, "outer_atoms_move_out_from_slab_middle_A": {"Ba": -0.41}}, "ground_state": {"method": "r²SCAN", "program": "dft", "energy_above_hull_meV_per_atom": 0, "magnetic_order": "ferromagnetic", "kind_of_order_is_decided_in_this_method": false}, "notes_on_the_results": {"notes": ["The remaining notes are on the crystal's structure and ground state.", "The magnetic order is undecided, since a rougher run with opposed spins, which are slight within the atomic spheres, ended near or below parallel spins and wasn't followed up. DFT often gives a metal weak moments that the real one lacks, so this one's may not be real."]}, "run_times": {"this_property": ["The learned potential PET-OMat, first guess at the structure, which DFT may not use (40 atoms): 9 s on 4 vCPUs (AMD EPYC).", "The learned potential PET-OMat, screening and relaxations of candidate slabs, 4 runs: from 51 s (at most 96 atoms, 1 face) to 7.1 min (at most 135 atoms, 6 faces) on 16 vCPUs (AMD EPYC), summing to 12 min.", "r²SCAN relaxation in a fixed cell, 4 runs (spin-polarised, cell with vacuum): from 3.2 min (40 atoms, 16 k-points, 6 steps) to 23 min (80 atoms, 8 k-points, 8 steps) on 16 vCPUs (Intel Xeon), summing to 48 min.", "r²SCAN single point, 7 runs (spin-polarised): from 88 s (40 atoms, 36 k-points, cell with vacuum) to 7.9 min (40 atoms, 162 k-points) on 16 vCPUs, summing to 32 min.", "Together these used 25 vCPU-hours.", "These runs were for 4 cuts of its faces together."]}}